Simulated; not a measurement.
{"formula": "Ni7As2Te", "space_group": "I4/mmm", "property": "relaxed structure and formation energy", "method": {"name": "r²SCAN", "program": "dft", "known_error": "On compounds other than oxides and halides in our tests, it missed measured formation enthalpies by 0.06 eV per atom and volumes by 1.6% on average. Its competing phases and elements may have used any of our builds. Put on one zero, their energies agreed within 0.13 meV per atom in nine of ten, but about one magnetic run in fifty ended in another state."}, "notes": ["A learned potential took the relaxation's first steps, and DFT finished it. No distortion of lower symmetry was looked for, except any that an order of spins or orbitals brings, so the crystal may be unstable against one.", "The values with spin–orbit coupling rest on a further run, with no atom moved. All the others leave it out.", "The hull is built from a list of measured and predicted phases of these elements, in the same method. Most of those were relaxed by a learned potential and then loosely by DFT, which in a few left the potential's cell as it was.", "In our tests the cohesive energies of 22 transition metals missed by 0.4 eV per atom on average, and a compound carries its elements' errors in proportion.", "The states at the Fermi level are averaged over about 0.1 eV.", "A label such as Ni1 counts that element's sites, in the structure's order.", "Our list of phases has no other structure of this formula, so none was compared."], "structure": {"cell": {"a": 3.83, "c": 17.787}, "sites": [["Ni", "2a", 0, 0, 0], ["Ni", "4d", 0, 0.5, 0.25], ["Ni", "8g", 0, 0.5, 0.0995], ["As", "4e", 0, 0, 0.1733], ["Te", "2b", 0, 0, 0.5]], "relaxed_in": "r²SCAN", "before_relaxation": {"source": "a calculated one from the Alexandria database", "space_group": "I4/mmm", "cell": {"a": 3.857, "c": 18.114}, "sites": [["Ni", "2a", 0, 0, 0], ["Ni", "4d", 0, 0.5, 0.25], ["Ni", "8g", 0, 0.5, 0.1002], ["As", "4e", 0, 0, 0.1737], ["Te", "2b", 0, 0, 0.5]]}}, "values": {"formation_energy_eV_per_atom": -0.107, "energy_above_hull_meV_per_atom": 87, "cohesive_energy_eV_per_atom": 4.16, "band_gap_eV": 0.0, "states_at_fermi_level_per_eV_per_atom": 0.65, "unenhanced_sommerfeld_coefficient_mJ_per_K2_per_mol_of_atoms": 1.52, "density_g_per_cm3": 8.76, "volume_Å3_per_atom": 13.05, "magnetic_order": "none", "formation_energy_with_spin_orbit_eV_per_atom": -0.103, "band_gap_with_spin_orbit_eV": 0.0, "states_at_fermi_level_with_spin_orbit_per_eV_per_atom": 0.65, "dimensions_of_bonding": 3, "is_polar": false, "nearest_neighbours_Å": {"Ni–As": 2.32, "Ni–Ni": 2.61, "Ni–Te": 2.61}, "neighbours": {"Ni1": "8 Ni at 2.61 Å and 4 Te at 2.71 Å", "Ni2": "4 As at 2.35 Å and 6 Ni (2 at 2.68 and 4 at 2.71 Å) [NiAs₄ tetrahedron]", "Ni3": "2 As at 2.32 Å (111° apart), 7 Ni (2 at 2.61, 1 at 2.68 and 4 at 2.71 Å) and 2 Te at 2.61 Å [NiAs₂Te₂ tetrahedron, angles 95 to 113°]", "As": "8 Ni (4 at 2.32 and 4 at 2.35 Å) [AsNi₈ cube]", "Te": "12 Ni (8 at 2.61 and 4 at 2.71 Å) [TeNi₁₂ cuboctahedron]"}, "lowest_mixture_of_other_formulas": [{"formula": "Ni12As5", "space_group": "I4/m", "share_of_atoms": 0.51, "formation_energy_eV_per_atom": -0.224, "structure_is_by_analogy": true}, {"formula": "Ni5AsTe2", "space_group": "I4/mmm", "share_of_atoms": 0.4, "formation_energy_eV_per_atom": -0.198, "structure_is_from": "Alexandria"}, {"formula": "Ni", "share_of_atoms": 0.09}], "energy_above_that_mixture_meV_per_atom": 87}, "notes_on_the_results": {"notes": ["Through its 4 Te, Ni1 shares edges with 12 Ni, and corners with 20 Ni (Ni–Te–Ni 121 to 180°). Through its 4 As, Ni2 shares edges with 6 Ni, and corners with 16 Ni (Ni–As–Ni 109 to 179°). Through its 2 As and 2 Te, Ni3 shares edges with 8 Ni, and corners with 20 Ni (Ni–As/Te–Ni 95 to 180°).", "The formation energy is relative to ferromagnetic fcc Ni, black As (not its usual form) and trigonal Te.", "No lower state came from starting with parallel or opposed spins. The first, coarse run had moments, which died in the relaxation."]}, "run_times": {"relaxation_and_ground_state": ["The learned potential PET-OMat, first guess at the structure, which DFT may not use (10 atoms): 10 s on 4 vCPUs (AMD EPYC).", "r²SCAN single point, 12 runs: from 12 s (10 atoms, 256 k-points, light settings) to 67 s (20 atoms, 128 k-points, spin-polarised, light settings) on 4 vCPUs (Intel Xeon), summing to 5.0 min.", "r²SCAN relaxation, 2 runs (10 atoms, 400 k-points, spin-polarised, 5 steps): 29 to 31 s each on 16 vCPUs (Intel Xeon).", "r²SCAN single point with band energies (10 atoms, 400 k-points, bands at 157 k-points): 19 s on 16 vCPUs (Intel Xeon).", "r²SCAN single point with density of states (10 atoms, 144 k-points, 1,152-point k-mesh for the density of states): 24 s on 4 vCPUs (Intel Xeon).", "r²SCAN+SOC single point with density of states (10 atoms, 144 k-points, 1,152-point k-mesh for the density of states): 35 s on 16 vCPUs (Intel Xeon).", "Together these used 53 vCPU-minutes."]}}